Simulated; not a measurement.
{"formula": "Ba2UPuO6", "space_group": "I4/m", "property": "electric field gradients and quadrupole couplings", "method": {"name": "r²SCAN+U (U = 1 eV on uranium and 1 eV on Pu)", "program": "dft", "known_error": "In our tests on 74 crystals, none a known magnet or with a U, 83 quadrupole couplings lay typically 10% from the measured ones, but small ones can be far off, and in four salts with nearly degenerate d orbitals Fe's Mössbauer splittings were mostly 1.6 to 3 times too large."}, "notes": ["The gradients are for atoms at rest. Vzz is the tensor's principal value of largest size. A coupling is the size of eQVzz/h, for the isotope's tabulated quadrupole moment Q (Stone, IAEA, INDC(NDS)-0833, 2021). A site's number counts its element's sites in the structure's order.", "Spin–orbit coupling is left out, which can move the gradients at and beside U and Pu. In our tests it moved some heavy elements' by next to nothing, and Bi's in Bi₂Se₃ by over half.", "The remaining notes are on the crystal's structure and ground state.", "The ground state's moments on uranium and plutonium are the spins alone, without the orbital moments that spin–orbit coupling brings. The real moments on uranium and plutonium, and their order, may be quite different, or they may vanish.", "In our tests on UO₂, CeO₂ and CeF₃, the gap in r²SCAN+U was about 1 to 3 eV too narrow (against the measured gaps in Chen and Kaltsoyannis, J. Phys. Chem. C 126, 11426, 2022; Lukens et al., Chemical Science, 2023; and Itoh et al., Journal of Luminescence, 2009).", "With spin–orbit coupling a gap in r²SCAN+U is usually too narrow, so it needn't be nearer the real one than the gap without.", "r²SCAN+U can choose the wrong magnetic order, or give one to a crystal that really has none."], "caution": "Some of these results are doubtful; see the notes after them.", "structure": {"cell": {"a": 6.195, "c": 8.955}, "sites": [["Ba", "4d", 0, 0.5, 0.25], ["U", "2a", 0, 0, 0], ["Pu", "2b", 0, 0, 0.5], ["O", "4e", 0, 0, 0.2414], ["O", "8h", 0.1776, 0.3003, 0]], "relaxed_in": "r²SCAN+U (U = 1 eV on uranium and 1 eV on Pu)", "starting_structure": "a calculated one from the Alexandria database"}, "values": {"sites": {"Ba": {"Vzz_1e21_V_per_m2": -13.4, "asymmetry": 0.04, "isotope": "137Ba", "quadrupole_coupling_size_MHz": 76.2, "highest_NQR_line_MHz": 38.1}, "U": {"Vzz_1e21_V_per_m2": null}, "Pu": {"Vzz_1e21_V_per_m2": null}, "O1": {"Vzz_1e21_V_per_m2": -1.4, "asymmetry": 0.06, "Vzz_axis": "along c (along its bonds to Pu and U)", "isotope": "17O", "quadrupole_coupling_size_MHz": 0.866, "highest_NQR_line_MHz": 0.26}, "O2": {"Vzz_1e21_V_per_m2": 0.84, "asymmetry": 0.84, "Vzz_axis": "along c", "isotope": "17O", "quadrupole_coupling_size_MHz": 0.521, "highest_NQR_line_MHz": 0.141}}}, "ground_state": {"method": "r²SCAN+U", "program": "dft", "energy_above_hull_meV_per_atom": 0, "magnetic_order": "antiferromagnetic"}, "notes_on_the_results": {"notes": ["In 10²¹ V/m², Vzz comes out as −1.66 (asymmetry 0.81) at U and −3.6 (asymmetry 0.95) at Pu. That isn't given as a value, since the f shell may be partly filled, and this calculation can't be relied on for which of its orbitals are filled.", "By Löwdin's projections, O1's p orbital along the axis of Vzz holds 1.59 electrons, and the two across it 1.63 each on average; O2's p orbital along the axis of Vzz holds 1.63 electrons, and the two across it 1.62 each on average. These counts move charge from anions to cations, so they compare only between sites with like neighbours, and to about 0.03 electron. In our tests an imbalance of under 0.2 electron followed the gradient poorly.", "The gradients are those of the magnetic state, whose order, uneven filling of the orbitals or slight distortion can give a site a gradient or an asymmetry that the structure's symmetry forbids. Where it makes a site's atoms differ, the largest is given. Vzz runs from +0.78 to +0.84 at O2. An NQR line leaves out the hyperfine field of that order, which would split it.", "Where the asymmetry is near 1, Vzz's sign and axis say little.", "The remaining notes are on the crystal's structure and ground state.", "One compound that might be among its lowest competing phases, Ba₁₇U₁₁O₄₂ (from the Materials Project, space group P-1, with 70 atoms in its primitive cell), went uncalculated, so the energy above the hull may be too low.", "Learned potentials relaxed some other structures of this formula and put them higher, and DFT didn't calculate them, so one may still be lower.", "An order of the f orbitals strains the crystal by up to 0.2%, which is averaged out in the structure that is given.", "The electrons with a U may settle in several states, and this is the lowest that a search found in this cell."]}, "run_times": {"this_property": ["r²SCAN+U single point with electric field gradients (20 atoms, 108 k-points, spin-polarised): 41 s on 16 vCPUs (AMD EPYC).", "r²SCAN+U single point (20 atoms, 108 k-points, spin-polarised): 33 s on 16 vCPUs (AMD EPYC).", "Together these used 20 vCPU-minutes."]}}